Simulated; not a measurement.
{"formula": "Sr2MnRh4Sn3", "space_group": "P-4m2", "property": "Mössbauer parameters", "of": {"nucleus": "119Sn"}, "method": {"name": "r²SCAN", "program": "dft", "known_error": "In our tests its isomer shifts missed 27 measured ones by 0.12 mm/s on average, and its splittings were typically a quarter off, and too large for tin(II)."}, "notes": ["The parameters are for atoms at rest. Velocities are for the γ ray of 23.87 keV. The splitting has the sign of eQVzz, for the excited level's tabulated quadrupole moment Q of −132 mb (Stone, IAEA, INDC(NDS)-0833, 2021). A site's number counts its element's sites in the structure's order.", "The hyperfine field rests on the calculated magnetic order, leaves out its orbital and dipolar parts, and isn't given as a value. At Sb in Pd₂MnSb it was 15% too large (Phys. Rev. C 13, OSTI 7362589).", "The isomer shift is against CaSnO₃ or SnO₂, from the density at the nucleus by a straight line that is fitted to the measured shifts of 27 sites. How well it ranks similar crystals hasn't been tested.", "Spin–orbit coupling is left out, which can move the gradients at and beside Sn. In our tests it moved some heavy elements' by next to nothing, and Bi's in Bi₂Se₃ by over half.", "The gradients are those of the magnetic state, whose order, uneven filling of the orbitals or slight distortion can give a site a gradient or an asymmetry that the structure's symmetry forbids.", "The remaining notes are on the crystal's structure and ground state.", "r²SCAN can give a metal moments that are too large, or that the real one lacks, and can choose the wrong order."], "values": {"sites": {"Sn1": {"isomer_shift_mm_per_s": 1.7, "quadrupole_splitting_mm_per_s": 0.27, "Vzz_1e21_V_per_m2": -3.28, "asymmetry": 0, "Vzz_axis": "along c", "contact_hyperfine_field_T": null}, "Sn2": {"isomer_shift_mm_per_s": 1.72, "quadrupole_splitting_mm_per_s": 0.53, "Vzz_1e21_V_per_m2": -6.4, "asymmetry": 0.03, "Vzz_axis": "along c (towards a neighbouring Rh)", "contact_hyperfine_field_T": null}}, "mean_isomer_shift_mm_per_s": 1.71}, "structure": {"cell": {"a": 4.455, "c": 10.842}, "sites": [["Sr", "2g", 0, 0.5, 0.2512], ["Mn", "1a", 0, 0, 0], ["Rh", "1c", 0.5, 0.5, 0.5], ["Rh", "1d", 0, 0, 0.5], ["Rh", "2g", 0, 0.5, 0.8725], ["Sn", "1b", 0.5, 0.5, 0], ["Sn", "2g", 0, 0.5, 0.6274]], "relaxed_in": "r²SCAN", "starting_structure": "a calculated one from the Alexandria database"}, "ground_state": {"method": "r²SCAN", "program": "dft", "energy_above_hull_meV_per_atom": 28, "magnetic_order": "antiferromagnetic"}, "notes_on_the_results": {"notes": ["At Sn1 the calculation gives a contact hyperfine field of zero.", "At Sn2 the calculation gives a contact hyperfine field of zero.", "By Löwdin's projections, Sn1's valence shell holds 1.35 s and 2.84 p electrons, of which the p orbital along the axis of Vzz holds 0.95 electrons, and the two across it 0.94 each on average; Sn2's valence shell holds 1.30 s and 2.76 p electrons, of which the p orbital along the axis of Vzz holds 0.95 electrons, and the two across it 0.90 each on average. These counts move charge from anions to cations, so they compare only between sites with like neighbours, and to about 0.03 electron. In our tests an imbalance of under 0.2 electron followed the gradient poorly. In a few test crystals an s electron was worth about +3.6 mm/s of shift, and a p electron −0.4."]}, "run_times": {"this_property": ["r²SCAN single point with electric field gradients, 2 runs (20 atoms, spin-polarised): 40 s (192 k-points) and 77 s (400 k-points) on 16 vCPUs (AMD EPYC).", "r²SCAN single point (20 atoms, 192 k-points, spin-polarised): 43 s on 16 vCPUs (AMD EPYC).", "Together these used 43 vCPU-minutes."]}}